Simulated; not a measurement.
{"formula": "YB2C2", "space_group": "P4/mbm", "property": "plasma frequency and Fermi velocity", "method": {"name": "r²SCAN", "program": "The DFT code and BoltzTraP2 26.3.1", "known_error": "In our tests on 28 metals, its plasma frequencies missed the measured ones by 13% in the median and were mostly too high, most of all in the magnets Fe and FeSn, at 1.7 and 2.6 times the measured."}, "notes": ["BoltzTraP2 interpolated the bands from 195 irreducible k-points. The sums over the Fermi surface are at 300 K, without spin–orbit coupling. The plasma frequency is Drude's, unscreened. All electrons are taken to have one mean free path λ, which isn't calculated. Correlations that make electrons heavier are left out."], "structure": {"cell": {"a": 5.336, "c": 3.578}, "sites": [["Y", "2a", 0, 0, 0], ["B", "4h", 0.1366, 0.6366, 0.5], ["C", "4h", 0.338, 0.838, 0.5]], "relaxed_in": "r²SCAN", "starting_structure": "a calculated one from the Materials Project"}, "values": {"plasma_frequency_eV": 5.2, "rms_fermi_velocity_1e5_m_per_s": 7.59, "resistivity_times_mean_free_path_1e-16_ohm_m2": 15.0, "lowest_plasma_frequency_eV": 5.11, "highest_plasma_frequency_eV": 5.24, "resistivity_times_mean_free_path_along_best_axis_1e-16_ohm_m2": 14.1, "resistivity_times_mean_free_path_along_worst_axis_1e-16_ohm_m2": 15.4}, "ground_state": {"method": "r²SCAN", "program": "dft", "energy_above_hull_meV_per_atom": 0, "magnetic_order": "none"}, "notes_on_the_results": {"notes": ["The plasma frequency is 5.24 eV in the ab plane and 5.11 along c, with a root mean square of 5.20.", "The resistivity times λ is 15.4 × 10⁻¹⁶ Ω m² in the ab plane and 14.1 along c, with a harmonic mean of 15.0."]}, "run_times": {"this_property": ["r²SCAN single point with band energies (10 atoms, 432 k-points, bands at 80 k-points): 5 s on 4 vCPUs (AMD EPYC).", "r²SCAN single point with band energies, 2 runs (10 atoms, 432 k-points): 4 s (bands at 195 k-points) and 5 s (bands at 320 k-points) on 16 vCPUs (AMD EPYC).", "BoltzTraP2, band interpolation and Boltzmann transport, 2 runs (10 atoms, 2 bands): 9 s (80 irreducible k-points) and 11 s (195 irreducible k-points) on 4 vCPUs (Intel Xeon).", "Together these used 4.1 vCPU-minutes."]}}